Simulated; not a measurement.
{"formula": "K2HgSnS4", "space_group": "C2", "property": "Bader charges", "method": {"name": "r²SCAN+rVV10, with Bader's analysis of the density", "program": "our DFT code", "known_error": "In our tests on over 100 crystals, our DFT code's and VASP's mean charges of an element differed by 0.01 e in the median, and by about 0.3 e at most, in perchlorates, where our DFT code's match a calculation with all the electrons."}, "notes": ["Sites are numbered by element in the order of the structure's list, and are given only where an element's atoms differ by 0.05 e or more.", "A Bader charge is not an oxidation state: in a salt it's usually smaller, and in an alloy it also counts how the atoms share the space.", "Our own script averages the atoms' charges, and gives any maximum of the density on a bond between two like atoms of a non-metal or metalloid to those atoms.", "The values leave out spin–orbit coupling.", "The remaining notes are on the crystal's structure and ground state.", "The gap in r²SCAN+rVV10 is typically 20 to 30% too narrow, by our tests."], "caution": "The crystal's structure or ground state is in some doubt; see the notes after the results.", "values": {"mean_charges_e": {"K": 0.83, "Hg": 0.58, "Sn": 1.56, "S": -0.95}, "charges_of_unlike_sites_e": {"S1": -0.86, "S2": -1.04}, "mean_basin_volumes_Å3": {"K": 21.0, "Hg": 25.1, "Sn": 18.1, "S": 32.3}}, "structure": {"cell": {"a": 10.028, "b": 8.084, "c": 7.061, "beta": 131.51}, "sites": [["K", "2a", 0, 0, 0], ["K", "2b", 0, 0.8764, 0.5], ["Hg", "2a", 0, 0.5371, 0], ["Sn", "2b", 0, 0.3649, 0.5], ["S", "4c", 0.1685, 0.5462, 0.4454], ["S", "4c", 0.2023, 0.2273, 0.8935]], "relaxed_in": "r²SCAN+rVV10", "starting_structure": "a calculated one from the Alexandria database"}, "ground_state": {"method": "r²SCAN+rVV10", "program": "our DFT code", "energy_above_hull_meV_per_atom": 0, "magnetic_order": "none"}, "notes_on_the_results": {"notes": ["The remaining notes are on the crystal's structure and ground state.", "The crystal's relaxation moved far from the starting structure."]}, "run_times": {"this_property": ["Our DFT code, r²SCAN+rVV10 single point with Bader charges (8 atoms, 180 k-points): 34 s on 4 vCPUs (Intel Xeon)."]}}